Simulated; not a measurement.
{"formula": "LiH2C5O4", "space_group": "P-1", "property": "electronic permittivity and Born charges", "method": {"name": "HSE06 perturbation theory, with the ions held, on the structure from r²SCAN", "program": "dft", "known_error": "In our tests of HSE06 on 19 crystals without moments, the electronic permittivity was typically 2% from the measured one, and at worst 35% too low, but no tested crystal was molecular or hydrogen-bonded."}, "notes": ["The indices and the reflectance, at normal incidence, hold well below the gap and above the vibrations, and the polarisability is by Clausius and Mossotti's relation. A single permittivity is a mean over directions, and the single index and the reflectance follow from the mean electronic permittivity. The principal indices are listed lowest first, and the birefringence is their spread.", "Tensors have x along a and y in the plane of a and b, and a Born tensor is that of the atom at its site's listed position, with a row for each direction of the field. An element's sites are numbered in the structure's order.", "The structure's stability wasn't tested in HSE06.", "The remaining notes are on the crystal's structure and ground state.", "The gap in r²SCAN is typically 20 to 30% too narrow, by our tests."], "structure": {"cell": {"a": 5.067, "b": 7.146, "c": 7.271, "alpha": 83.01, "beta": 75.9, "gamma": 81.79}, "sites": [["Li", "2i", 0.2494, 0.0308, 0.387], ["H", "2i", 0.1775, 0.1654, 0.0439], ["H", "2i", 0.3523, 0.4382, 0.3339], ["C", "2i", 0.0985, 0.3135, 0.0262], ["C", "2i", 0.1472, 0.6208, 0.8538], ["C", "2i", 0.2501, 0.4278, 0.8815], ["C", "2i", 0.2762, 0.7684, 0.7056], ["C", "2i", 0.4934, 0.6768, 0.2317], ["O", "2i", 0.1217, 0.8976, 0.6405], ["O", "2i", 0.2997, 0.5827, 0.3378], ["O", "2i", 0.4643, 0.2412, 0.3427], ["O", "2i", 0.467, 0.8507, 0.2205]], "relaxed_in": "r²SCAN", "starting_structure": "a measured one from the Crystallography Open Database"}, "values": {"electronic_permittivity": 2.6, "refractive_index": 1.61, "principal_refractive_indices": [1.399, 1.69, 1.731], "birefringence": 0.332, "reflectance_below_the_gap": 0.055, "electronic_polarisability_Å3_per_formula_unit": 10.5, "electronic_permittivity_tensor": [[2.58, -0.2, -0.46], [-0.2, 2.75, -0.21], [-0.46, -0.21, 2.48]], "born_charges_e": [{"site": "Li", "mean": 1.26, "tensor": [[1.18, 0.01, -0.08], [-0.19, 1.42, -0.12], [0.01, -0.18, 1.18]]}, {"site": "H1", "mean": 0.16, "tensor": [[0.17, 0, -0.01], [-0.01, 0.15, 0.01], [-0.02, 0.03, 0.17]]}, {"site": "H2", "mean": 0.78, "tensor": [[0.46, -0.26, 0.03], [-0.25, 1.5, -0.03], [0.05, -0.12, 0.39]]}, {"site": "C1", "mean": -0.15, "tensor": [[-0.12, -0.01, 0.18], [-0.07, -0.01, 0.11], [0.12, -0.02, -0.31]]}, {"site": "C2", "mean": -0.14, "tensor": [[-0.07, -0.33, 0.08], [0.05, -0.19, 0.14], [-0.01, 0.45, -0.16]]}, {"site": "C3", "mean": -0.19, "tensor": [[-0.34, 0.35, 0.15], [0.09, -0.16, -0.16], [0.34, -0.33, -0.07]]}, {"site": "C4", "mean": 1.9, "tensor": [[2.46, -0.35, -0.52], [-0.64, 1.71, -0.89], [-0.27, -1.06, 1.53]]}, {"site": "C5", "mean": 1.83, "tensor": [[1.68, -0.17, -0.99], [0.11, 2.46, -0.14], [-1.09, 0.12, 1.36]]}, {"site": "O1", "mean": -1.46, "tensor": [[-1.41, 0.56, -0.12], [0.62, -1.71, 0.71], [-0.21, 0.78, -1.27]]}, {"site": "O2", "mean": -1.23, "tensor": [[-1.09, -0.1, 0.55], [-0.39, -1.56, 0.36], [0.5, 0.27, -1.04]]}, {"site": "O3", "mean": -1.49, "tensor": [[-2.08, 0.01, 0.51], [0.39, -1.41, 0.18], [0.3, 0.28, -0.97]]}, {"site": "O4", "mean": -1.27, "tensor": [[-0.82, 0.3, 0.22], [0.28, -2.19, -0.17], [0.28, -0.21, -0.8]]}]}, "ground_state": {"method": "r²SCAN", "program": "dft", "energy_above_hull_meV_per_atom": 135, "magnetic_order": "none"}, "run_times": {"this_property": ["HSE06 single point (24 atoms, 12 k-points): 9 s on 16 vCPUs (AMD EPYC).", "HSE06 DFPT permittivity and Born charges with their ground state (24 atoms, 12 k-points, further k-points of its own for the field's response): 79 s on 16 vCPUs (AMD EPYC).", "Together these used 23 vCPU-minutes."]}}